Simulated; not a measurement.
{"formula": "Ca5Bi3H", "space_group": "P6_3/mcm", "property": "refractive index and optical absorption", "method": {"name": "r²SCAN with spin–orbit coupling, by independent particles, with the shift that would give HSE06's gap without the coupling, and without excitons, local fields or phonons", "program": "dft"}, "notes": ["Optical spectrum by independent particles, in the DFT code with r²SCAN and spin–orbit coupling, on the structure that r²SCAN+rVV10 relaxed, without excitons, local fields or phonons. Each transition is smeared by 0.1 eV, which limits how well an onset is placed.", "The remaining notes are on the crystal's structure and ground state.", "The ground state's two gaps alone don't show whether spin–orbit coupling has inverted the bands.", "Without spin–orbit coupling, the gap in r²SCAN+rVV10 of a compound of Pb, Bi or Po can be far wider than the real one, as it is in PbTe and Bi₂Te₃.", "With spin–orbit coupling a gap in r²SCAN+rVV10 is usually too narrow, unless the bands are inverted, so it needn't be nearer the real one than the gap without."], "caution": "Some of these results are doubtful; see the notes after them.", "values": {"refractive_index_at_589_nm": null, "onset_of_direct_absorption_at_1_per_μm_eV": null}, "structure": {"cell": {"a": 9.106, "c": 6.915}, "sites": [["Ca", "4d", "1/3", "2/3", 0], ["Ca", "6g", 0.2412, 0, 0.25], ["Bi", "6g", 0.609, 0, 0.25], ["H", "2b", 0, 0, 0]], "relaxed_in": "r²SCAN+rVV10", "starting_structure": "a guess, made by putting other elements into another crystal's structure, and relaxing or resizing it with learned potentials"}, "ground_state": {"method": "r²SCAN+rVV10", "program": "dft", "energy_above_hull_meV_per_atom": 0, "magnetic_order": "none"}, "notes_on_the_results": {"notes": ["Since the unshifted direct gap with the coupling is so narrow, none of the figures in these notes is given as a value.", "Every transition is moved up by 0.11 eV, which without the coupling would make the least direct gap 0.30 eV, as in HSE06. The coupling narrows r²SCAN's least direct gap by 0.09 eV, to 0.10 eV, which the shift makes 0.20 eV. It narrows r²SCAN's band gap by 0.10 eV, and the same change turns the 0.30 eV in HSE06 into 0.19 eV.", "Averaged over polarisations, absorption reaches 1 per μm (10⁴ cm⁻¹) at 0.95 eV, which is 0.76 eV above the band gap of 0.19 eV, and 10 per μm at 1.68 eV. At 589 nm (2.10 eV) it is 28 per μm. Direct absorption that is under 1 per μm, but can still matter in a thick piece, begins at the least direct gap of 0.20 eV.", "The polarisations' onsets lie close together: their spread, from where one reaches 1 per μm to where all do, is 0.07 eV.", "Up to 7 eV, the mean ε₂, smoothed by 0.1 eV, has a peak of 17 at 3.1 eV.", "With the ions held, the mean permittivity is 12.17 in the static limit, for a long-wave index of 3.49 and a birefringence of 0.012. At 589 nm the mean refractive index is 4.08 (4.03 across c and 4.16 along c), with a birefringence of 0.131. That photon's energy lies above the direct gap, so the index there is the real part of a complex one, and can change fast with the wavelength. The mean index doesn't rise from 656 nm to 486, where it is 4.15 and 3.59, so it has no Abbe number.", "Sunlight (AM1.5G) offers 69.0 mA/cm² above the band gap of 0.19 eV, of which a film 500 nm thick on a mirror, with no reflection at its front, absorbs 56.1. With only the radiative loss of a perfect absorber with that gap, the film's efficiency would be 1.0%.", "Without the coupling, by the same functional and shift, absorption would reach 1 per μm at 1.16 eV, which is 0.86 eV above its band gap of 0.30 eV; the spread between polarisations would be 0.17 eV; at 589 nm the absorption would be 14 per μm and the index 4.27; the film's efficiency would be 2.9%.", "The shift exceeds the unshifted direct gap with the coupling, so the strength of the absorption near the edge is uncertain. With the coupling the unshifted direct gap is under 0.15 eV. In this sum one k-point at so narrow a gap stands for its whole cell of the mesh, or is missed, so the absorption near the edge and the permittivity can be out several times over."], "on_the_method": {"known_error": "Our tests don't cover a spectrum that fails its checks."}}, "run_times": {"this_property": ["r²SCAN single point, 2 runs (18 atoms): 10 s (36 k-points) and 16 s (96 k-points) on 4 vCPUs (Intel Xeon).", "r²SCAN single point with band energies, 2 runs (18 atoms, 80 k-points): 14 s (bands at 17 k-points) and 16 s (bands at 36 k-points) on 16 vCPUs (Intel Xeon).", "r²SCAN single point with band energies (18 atoms, 80 k-points, bands at 14 k-points): 21 s on 4 vCPUs (Intel Xeon).", "HSE06 single point with band energies, 3 runs (18 atoms, 36 k-points): from 57 s (bands at 3 k-points) to 69 s (bands at 2 k-points) on 16 vCPUs (Intel Xeon), summing to 3.2 min.", "r²SCAN+SOC single point with band energies (18 atoms, 36 k-points, with a search for the band edges over many further k-points): 43 s on 16 vCPUs (Intel Xeon).", "r²SCAN+SOC ground state and band symmetries (18 atoms, 4×4×4 k-mesh): 2.6 min on 16 vCPUs (Intel Xeon).", "r²SCAN+SOC single point with independent-particle optics (18 atoms, 150 k-points, 4,050-point k-mesh for the optics, 470 bands): 38 min on 16 vCPUs (Intel Xeon).", "r²SCAN single point with independent-particle optics (18 atoms, 150 k-points, 4,050-point k-mesh for the optics, 235 bands): 2.9 min on 16 vCPUs (Intel Xeon).", "r²SCAN single point with independent-particle optics (18 atoms, 80 k-points, 235 bands, k·p interpolation between the k-points): 2.5 min on 4 vCPUs (Intel Xeon).", "Together these used 13 vCPU-hours."]}}